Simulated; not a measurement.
{"formula": "CdV2O6", "space_group": "Pbcn", "property": "band gap", "method": {"name": "HSE06, without phonons or spin–orbit coupling, but for the values that name the coupling", "program": "dft", "known_error": "In our tests on 25 oxides of early transition metals to which it gave 2 to 4 eV, HSE06 missed the measured gap, mostly an edge of absorption, by 0.4 eV on average, and was usually too wide."}, "notes": ["HSE06's band edges were sought on its k-mesh, at points where the ground state's bands lie at or near their edges, and where its own levels pointed to a narrower gap. So a place that symmetry doesn't fix is usually taken from those bands, and is only rough.", "Coordinates of k are in the reciprocal axes of the conventional cell.", "The remaining notes are on the crystal's structure and ground state.", "The measured crystal that matches it was made under high pressure, and may be only metastable at normal pressure.", "A real form can lie above another if it is made at high pressure or temperature. DFT can also misrank two forms, as r²SCAN puts rutile above anatase, and hcp Co above bcc."], "values": {"band_gap_eV": 3.7, "gap_type": "indirect", "valence_top_at": "Γ", "conduction_bottom_at": "near k = (0, 0.37, 0)", "least_direct_gap_eV": 3.73, "least_direct_gap_at": "near k = (0, 0.3, 0)", "band_gap_with_spin_orbit_eV": 3.7}, "structure": {"cell": {"a": 14.141, "b": 5.76, "c": 4.891}, "sites": [["Cd", "4c", 0, 0.2184, 0.25], ["V", "8d", 0.1667, 0.3123, 0.7282], ["O", "8d", 0.0904, 0.117, 0.616], ["O", "8d", 0.1055, 0.4227, 0.017], ["O", "8d", 0.2467, 0.3484, 0.3974]], "relaxed_in": "r²SCAN", "starting_structure": "a measured one from the Crystallography Open Database"}, "ground_state": {"method": "r²SCAN", "program": "dft", "energy_above_hull_meV_per_atom": 22, "band_gap_eV": 2.62, "magnetic_order": "none"}, "notes_on_the_results": {"notes": ["Spin–orbit coupling doesn't change the gap in r²SCAN on this structure, and so is taken not to change HSE06's.", "The remaining notes are on the crystal's structure and ground state.", "The crystal lies 22 meV per atom above another structure of this formula, one from the Materials Project in space group C2/m."]}, "run_times": {"this_property": ["HSE06 single point with band energies (36 atoms, 30 k-points, bands at 9 k-points): 48 s on 16 vCPUs (AMD EPYC).", "r²SCAN+SOC single point with band energies (36 atoms, 24 k-points, with a search for the band edges over many further k-points): 23 s on 16 vCPUs (AMD EPYC).", "Together these used 19 vCPU-minutes.", "Of these, the runs added for a study of the band edges with spin–orbit coupling (methods run: r²SCAN+SOC) used 6.1 vCPU-minutes.", "A calculation may also rest on runs that weren't added for it."]}}